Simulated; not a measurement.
{"formula": "Np2ClF5", "space_group": "Immm", "property": "effective masses", "method": {"name": "r²SCAN without spin–orbit coupling or phonons, as the bare bands' conductivity masses, averaged over each edge's carriers at 300 K", "program": "The DFT code and BoltzTraP2 26.3.1"}, "notes": ["A carrier's mass is the harmonic mean over directions.", "The distance to the next band is the least at one k-point, among the states within 0.1 eV of the edge.", "The masses are averaged over magnetic domains.", "The moments are held in their order, which a real crystal may have lost at 300 K. Another order, even of nearly the same energy, can halve or double a heavy mass.", "Values are capped at 50 mₑ. A heavier mass is only rough, and the interpolation's noise can make it far too light.", "In reality an actinide's 5f bands are much changed by spin–orbit coupling and by correlation, which are left out, so the figures for any edge that is made of them are only a rough guide.", "The remaining notes are on the crystal's structure and ground state.", "A partly filled 5f shell has several states in r²SCAN, and a calculation can end in one that is up to 0.1 eV per atom above the lowest, with another gap and another ranking of the magnetic orders.", "The ground state's moments on neptunium are the spins alone, without the orbital moments that spin–orbit coupling brings. The real moments on neptunium, and their order, may be quite different, or they may vanish.", "r²SCAN puts the filled 5f levels of neptunium too high and the empty ones too low, so the real gap may be much wider than r²SCAN's, as it was by 1.5 to 2 eV in our tests of three dioxides.", "With spin–orbit coupling a gap in r²SCAN is usually too narrow, so it needn't be nearer the real one than the gap without.", "r²SCAN can choose the wrong magnetic order, or give one to a crystal that really has none."], "caution": "Some of these results are doubtful; see the notes after them.", "structure": {"cell": {"a": 3.974, "b": 7.245, "c": 9.323}, "sites": [["Np", "4i", 0, 0, 0.2592], ["Cl", "2b", 0, 0.5, 0.5], ["F", "2c", 0.5, 0.5, 0], ["F", "8l", 0, 0.3212, 0.1831]], "relaxed_in": "r²SCAN", "starting_structure": "a calculated one from the Alexandria database"}, "values": {"electron_mass_mₑ": "over 50", "electron_masses_by_direction_mₑ": {"along a": 32, "along c": "over 50", "along b": "over 50"}, "electron_density_of_states_mass_mₑ": 17, "effective_density_of_conduction_states_at_300_K_per_cm3": 1.8e+21, "distance_to_the_next_conduction_band_of_its_spin_eV": 0.0, "hole_mass_mₑ": "over 50", "hole_masses_by_direction_mₑ": {"along a": 25, "along c": "over 50", "along b": "over 50"}, "hole_density_of_states_mass_mₑ": 31, "effective_density_of_valence_states_at_300_K_per_cm3": 4.4e+21, "distance_to_the_next_valence_band_of_its_spin_eV": 0.0}, "ground_state": {"method": "r²SCAN", "program": "dft", "energy_above_hull_meV_per_atom": 33, "magnetic_order": "antiferromagnetic", "kind_of_order_is_decided_in_this_method": false}, "notes_on_the_results": {"notes": ["Electrons: 31.6 mₑ along a, 62 along c and 110 along b, with a harmonic mean of 52. Their density-of-states mass, with all bands and valleys, is 17.4 mₑ. At the edge's own wavevector, the next band of its spin lies 0.05 eV higher. Among the states within 0.1 eV of the edge, that vertical distance falls to zero.", "Holes: 25.3 mₑ along a, 310 along c and 510 along b, with a harmonic mean of 67. Their density-of-states mass, with all bands and valleys, is 31.5 mₑ. At the edge's own wavevector, the next band of its spin lies 0.10 eV lower. Among the states within 0.1 eV of the edge, that vertical distance falls to zero.", "The gap of these bands, 1.94 eV, is well under HSE06's, 3.82, so their edges may be other states than the real ones, or have other shapes.", "The magnetic cell is twice as large as the crystal's primitive cell. That folds the bands, so the next band can be the same one, brought from another wavevector.", "The remaining notes are on the crystal's structure and ground state.", "Its orders lie further apart than couplings of spins could put them, mostly by their fillings of the 5f orbitals, so the order is in doubt."], "on_the_method": {"known_error": "We have no test on magnets or on bands as narrow as its electrons' and holes', whose masses depend strongly on the functional, and whose real carriers often hop as small polarons."}}, "run_times": {"this_property": ["r²SCAN single point with band energies, 5 runs (16 atoms, 160 k-points, spin-polarised): from 2.0 min (bands at 1 k-point) to 3.1 min (bands at 320 k-points) on 16 vCPUs (Intel Xeon), summing to 14 min.", "BoltzTraP2, band interpolation and Boltzmann transport (16 atoms, 28 bands, 98 irreducible k-points): 8 s on 4 vCPUs (AMD EPYC).", "Together these used 3.8 vCPU-hours."]}}